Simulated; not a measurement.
{"formula": "Hf2ON2", "space_group": "P1", "property": "effective masses", "method": {"name": "r²SCAN without spin–orbit coupling or phonons, as the bare bands' conductivity masses, averaged over each edge's carriers at 300 K", "program": "The DFT code and BoltzTraP2 26.3.1", "known_error": "In our tests against HSE06 with spin–orbit coupling, r²SCAN's mean masses were 8% off for the electrons of 12 semiconductors and 13% off for the holes of nine, which were mostly too light."}, "notes": ["A carrier's mass is the harmonic mean over directions.", "The distance to the next band is the least at one k-point, among the states within 0.1 eV of the edge.", "Coordinates of k are in the reciprocal axes of the conventional cell.", "The remaining notes are on the crystal's structure and ground state.", "The gap in r²SCAN is typically 20 to 30% too narrow, by our tests."], "caution": "The crystal's structure or ground state is in some doubt; see the notes after the results.", "structure": {"cell": {"a": 8.661, "b": 8.711, "c": 8.717, "alpha": 109.64, "beta": 109.39, "gamma": 109.21}, "sites": [["Hf", "1a", 0, 0, 0], ["Hf", "1a", 0.0004, 0.4891, 0.4971], ["Hf", "1a", 0.0378, 0.75, 0.2847], ["Hf", "1a", 0.2128, 0.4725, 0.2613], ["Hf", "1a", 0.2459, 0.7788, 0.0293], ["Hf", "1a", 0.2477, 0.2821, 0.5332], ["Hf", "1a", 0.2816, 0.0357, 0.7491], ["Hf", "1a", 0.4582, 0.2428, 0.216], ["Hf", "1a", 0.5003, 0.4999, 0.9976], ["Hf", "1a", 0.4997, 0.9983, 0.5094], ["Hf", "1a", 0.5442, 0.762, 0.7849], ["Hf", "1a", 0.7274, 0.9651, 0.2574], ["Hf", "1a", 0.7486, 0.7138, 0.4641], ["Hf", "1a", 0.7525, 0.2159, 0.9662], ["Hf", "1a", 0.7872, 0.5267, 0.7368], ["Hf", "1a", 0.9627, 0.2472, 0.709], ["O", "1a", 0.0088, 0.2332, 0.9636], ["O", "1a", 0.0318, 0.774, 0.5455], ["O", "1a", 0.4556, 0.7245, 0.9905], ["O", "1a", 0.4656, 0.5067, 0.2317], ["O", "1a", 0.5147, 0.043, 0.2674], ["O", "1a", 0.5388, 0.4933, 0.7712], ["O", "1a", 0.5467, 0.2777, 0.012], ["O", "1a", 0.9919, 0.7654, 0.0375], ["N", "1a", 0.0475, 0.538, 0.7741], ["N", "1a", 0.229, 0.9845, 0.9528], ["N", "1a", 0.2327, 0.2677, 0.7827], ["N", "1a", 0.2423, 0.2284, 0.2714], ["N", "1a", 0.2562, 0.0297, 0.4855], ["N", "1a", 0.2773, 0.5481, 0.5378], ["N", "1a", 0.277, 0.7249, 0.2557], ["N", "1a", 0.4877, 0.9578, 0.7306], ["N", "1a", 0.7237, 0.4488, 0.4601], ["N", "1a", 0.7255, 0.2746, 0.7409], ["N", "1a", 0.7387, 0.9641, 0.5113], ["N", "1a", 0.7629, 0.7714, 0.7281], ["N", "1a", 0.7716, 0.7326, 0.2219], ["N", "1a", 0.7752, 0.0127, 0.0477], ["N", "1a", 0.9544, 0.4648, 0.2275], ["N", "1a", 0.9684, 0.2264, 0.4557]], "relaxed_in": "r²SCAN", "starting_structure": "a calculated one from the Materials Project"}, "values": {"electron_mass_mₑ": 0.75, "electron_masses_by_direction_mₑ": {"at 20° from [10−1]": 0.71, "at 16° from the normal to the bc plane": 0.76, "at 13° from b": 0.79}, "electron_density_of_states_mass_mₑ": 0.75, "effective_density_of_conduction_states_at_300_K_per_cm3": 1.6e+19, "conduction_bottom_at": "Γ", "distance_to_the_next_conduction_band_eV": 0.51, "hole_mass_mₑ": 1.3, "hole_masses_by_direction_mₑ": {"at 26° from [011]": 0.76, "at 10° from a": 1.4, "at 6° from [01−1]": 3.6}, "hole_density_of_states_mass_mₑ": 1.4, "effective_density_of_valence_states_at_300_K_per_cm3": 4e+19, "valence_top_at": "zone-boundary point k = (0.5, 0.5, −0.5)", "distance_to_the_next_valence_band_eV": 0.01}, "ground_state": {"method": "r²SCAN", "program": "dft", "energy_above_hull_meV_per_atom": 13, "magnetic_order": "none"}, "notes_on_the_results": {"notes": ["The remaining notes are on the crystal's structure and ground state.", "The crystal lies 13 meV per atom above another structure of this formula, one from the Materials Project in space group P1 too but with its atoms arranged differently."]}, "run_times": {"this_property": ["r²SCAN single point with band energies, 5 runs (40 atoms, 3×3×3 k-mesh): from 1.7 min (bands at 63 k-points) to 7.8 min (bands at 320 k-points) on 16 vCPUs (Intel Xeon), summing to 26 min.", "BoltzTraP2, band interpolation and Boltzmann transport (40 atoms, 6 bands, 582 irreducible k-points): 5 s on 4 vCPUs (AMD EPYC).", "Together these used 6.9 vCPU-hours."]}}